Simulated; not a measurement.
{"formula": "La2Pt3GeSi4", "space_group": "P-4m2", "property": "band gap", "method": {"name": "HSE06, without phonons or spin–orbit coupling", "program": "dft", "known_error": "In our tests HSE06 closed several narrow gaps, of up to 0.3 eV, and an optical one of 0.75 eV. A zero can also be false where the real crystal has a lower symmetry."}, "structure": {"cell": {"a": 4.345, "c": 9.794}, "sites": [["La", "2g", 0, 0.5, 0.253], ["Pt", "1a", 0, 0, 0], ["Pt", "2g", 0, 0.5, 0.6183], ["Ge", "1b", 0.5, 0.5, 0], ["Si", "1c", 0.5, 0.5, 0.5], ["Si", "1d", 0, 0, 0.5], ["Si", "2g", 0, 0.5, 0.8663]], "relaxed_in": "r²SCAN", "starting_structure": "a calculated one from the Alexandria database"}, "values": {"band_gap_eV": 0.0, "band_gap_with_spin_orbit_eV": null}, "ground_state": {"method": "r²SCAN", "program": "dft", "energy_above_hull_meV_per_atom": 20, "band_gap_eV": 0.0, "band_gap_with_spin_orbit_eV": 0.0, "magnetic_order": "none"}, "notes_on_the_results": {"notes": ["HSE06 with spin–orbit coupling wasn't run, since so plain a metal would have no gap with it either."]}, "run_times": {"this_property": ["HSE06 single point with band energies (10 atoms, 72 k-points, bands at 6 k-points): 2.5 min on 16 vCPUs (AMD EPYC)."]}}